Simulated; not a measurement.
{"formula": "V3Cr3Ga2", "space_group": "R32", "property": "orbital make-up of the electronic states", "method": {"name": "r²SCAN, with Löwdin's projections of the states", "program": "our DFT code", "known_error": "In our tests on 61 crystals, our DFT code and VASP agreed within 0.05 eV on a centre and 1 point on a share nine times in ten, but another choice of orbitals often changes a share by 10 to 60% of itself, and typically moves a centre by 0.1 eV, or by 0.3 for an early metal's d and 0.7 for a metal's p."}, "notes": ["Our DFT code projects the states on free atoms' orbitals, made orthogonal by Löwdin's method, and our own script averages over energy, so counts and shares are approximate.", "A shell's centre is the mean energy of the middle 80% of its filled states, over all its element's atoms, and its marks are the means around their 10% and 90% points. Its count includes its share of the bonds, so a formally empty shell has one too.", "Energies are from the Fermi level, and states are counted down to −17 eV. A shell may have gaps between its marks, so its centre is a mean and needn't be a level. Weight in a distant band can pull a mark far out, and the centre too.", "Densities of states are of both spins, and are converged to about 5%, except beside narrow peaks and in dips. Those at the Fermi level are averaged over about 0.1 eV, so beside a steep edge they take in its tail.", "The rest of the states lies in shells that aren't named, such as most elements' outer s, or in no orbital, as between the atoms. Most metals' empty p shells aren't projected on, so their neighbours' counts and shares take in part of that weight.", "The remaining notes are on the crystal's structure and ground state.", "r²SCAN puts the magnetic metals Cr, Fe and Co too low in energy beside many of their compounds, so one that has been made can seem unstable, most of all where that element is among its competing phases.", "r²SCAN can give a metal moments that are too large, or that the real one lacks, and can choose the wrong order.", "r²SCAN's large moments on V made several metals' volumes over 5% too large in our tests."], "values": {"filled_shells": {"V 3d": {"electrons_per_atom": 3.9, "centre_eV": -1.79, "lower_mark_eV": -3.7, "upper_mark_eV": -0.5}, "Cr 3d": {"electrons_per_atom": 5.1, "centre_eV": -2.01, "lower_mark_eV": -3.7, "upper_mark_eV": -0.7}, "Ga 4s": {"electrons_per_atom": 1.2, "centre_eV": -7.41, "lower_mark_eV": -8.6, "upper_mark_eV": -3.9}, "Ga 4p": {"electrons_per_atom": 2.7, "centre_eV": -3.08, "lower_mark_eV": -5.0, "upper_mark_eV": -1.0}}, "states_at_the_fermi_level_per_eV_per_atom": 0.45, "mean_states_per_eV_per_atom_in_ranges_from_the_fermi_level": {"−1.5 to 0 eV": 0.88, "−0.3 to 0 eV": 0.55, "0 to 0.3 eV": 0.31, "0 to 1.5 eV": 0.71}, "shares_at_the_fermi_level_percent": {"V 3d": 40, "Cr 3d": 37, "Ga 4p": 11, "Ga 4s": 1, "the rest": 10}, "states_at_the_fermi_level_per_eV_per_atom_of_its_element": {"V 3d": 0.48, "Cr 3d": 0.45, "Ga 4s": 0.027, "Ga 4p": 0.2}}, "structure": {"cell": {"a": 6.796, "c": 8.357}, "sites": [["V", "9d", 0.7463, 0, 0], ["Cr", "9e", 0.2607, 0, 0.5], ["Ga", "6c", 0, 0, 0.2554]], "relaxed_in": "r²SCAN", "starting_structure": "a calculated one from the Open Quantum Materials Database"}, "ground_state": {"method": "r²SCAN", "program": "our DFT code", "energy_above_hull_meV_per_atom": 42, "magnetic_order": "ferrimagnetic"}, "notes_on_the_results": {"notes": ["Within 1.5 eV of the Fermi level the density of states, per eV and atom and averaged over about 0.1 eV, is highest (1.35) at the lower end of that range. Within 1.5 eV of the Fermi level it is lowest (0.29) at +0.20 eV."]}, "run_times": {"this_property": ["Our DFT code, r²SCAN single point with density of states (8 atoms, 8×8×8 k-mesh, 14×14×14 k-mesh for the density of states, spin-polarised): 61 s on 16 vCPUs (AMD EPYC)."]}}